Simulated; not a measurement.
{"formula": "MgGe2O5", "space_group": "P-1", "property": "point defect", "of": {"defect": "Al on Mg's site"}, "method": {"name": "r²SCAN supercell at one k-point, searched from several starting structures in PBEsol, corrected for its size, and set against HSE06's band edges", "program": "VASP 6.6.1, with our DFT code for the band edges and the permittivity, and pydefect 0.10.1 for the correction"}, "notes": ["Charges from +1 to −1 were calculated, in a supercell of 80 atoms whose images lie 9.6 Å apart. There, at one mean-value k-point, away from Γ, VASP relaxed eleven defect structures with PBEsol, and then, with r²SCAN, the best at each charge that the defect held. A relaxation stops, often at its first step in the second functional, once it is predicted to gain under 4 meV more in the first or 8 meV in the second, and that gain is counted. One that runs out of steps may have up to 50 meV left. The size correction (after Kumagai and Oba) uses a static permittivity of 10.5 to 12.9 by axis.", "The remaining notes are on the crystal's structure and ground state.", "The gap in r²SCAN is typically 20 to 30% too narrow, by our tests."], "caution": "Some of these results are doubtful; see the notes after them.", "structure": {"cell": {"a": 5.081, "b": 5.491, "c": 6.727, "alpha": 105.87, "beta": 97.64, "gamma": 111.55}, "sites": [["Mg", "2i", 0.3628, 0.7321, 0.2604], ["Ge", "1a", 0, 0, 0], ["Ge", "1b", 0, 0, 0.5], ["Ge", "2i", 0.3083, 0.678, 0.7593], ["O", "2i", 0.0087, 0.356, 0.1507], ["O", "2i", 0.1215, 0.9542, 0.2504], ["O", "2i", 0.2847, 0.8559, 0.5776], ["O", "2i", 0.3122, 0.359, 0.6218], ["O", "2i", 0.408, 0.1965, 0.0045]], "relaxed_in": "r²SCAN", "starting_structure": "a guess, made by putting other elements into another crystal's structure, and relaxing or resizing it with learned potentials"}, "values": {"host_band_gap_eV": 4.66, "stable_charges": [1, 0], "transition_levels": [{"charges": "+1/0", "above_valence_band_eV": 4.63, "below_conduction_band_eV": 0.03, "kind": "shallow donor"}], "formation_energy_with_fermi_level_at_valence_band_top_eV": {"+1": -2.42, "0": 2.21, "-1": 7.28}, "formation_energy_with_fermi_level_in_mid_gap_eV": -0.09, "growth_for_these_energies": {"favours_the_defect": "most", "chemical_potentials_from_elements_at_0_K_eV": {"Al": -4.23, "Mg": -3.58}, "in_equilibrium_with": ["the phases into which the crystal would decompose, in its place", "elemental Ge", "solid GeO₂ from the Materials Project", "solid MgGeO₃ from the Materials Project", "solid Al₂GeO₅ (structure by analogy)"]}}, "ground_state": {"method": "r²SCAN", "program": "our DFT code", "energy_above_hull_meV_per_atom": 33, "magnetic_order": "none"}, "notes_on_the_results": {"notes": ["Aligned by the mean electrostatic potential, HSE06's valence-band top lies 0.89 eV below r²SCAN's, and its conduction-band bottom 0.30 eV above r²SCAN's, whose gap is 3.48 eV with the supercell's settings. Unless it is said below, a deep level stays put while those edges move, so its depth changes by that edge's shift.", "The level (+1/0) is shallow: no deeper state of its electron was found by a search that began in PBEsol, and a hydrogen-like model with a calculated band mass of 0.34 free-electron masses binds it by roughly 0.033 eV. No negative state was found to be stable in the gap (though the crossing (+1/−1) lies only 0.19 eV inside the conduction band).", "At a charge of +1, it has 6 O at 1.88 to 2.22 Å, where Mg had 6 O at 2.02 to 2.30 Å.", "At a charge of −1 it or the atoms near it can rearrange, but the best such structure that was found misses being stable by 0.41 eV where it comes nearest: it has 6 O at 1.85 to 2.33 Å, where Mg had 6 O at 2.02 to 2.30 Å.", "These energies put the crystal 33 meV per atom above its competing phases of other formulas, so it is taken as level with them, which narrows the chemical potentials' range or fixes them.", "At a charge of −1 the extra electrons spread widely from each of the search's usual starting structures that settled in PBEsol, whose conduction band lies too low. So four distorted starting structures were relaxed again at a k-point where that band lies 0.69 eV higher. The lowest structure that kept those electrons localised was relaxed in r²SCAN at the usual k-point, and kept them there too.", "O₂ is taken as no richer than at 1000 K and 1 bar, and all else is at 0 K. With the Fermi level less than 2.42 eV above the valence-band top its energy is below zero, so it would form until it had pushed the Fermi level back.", "Only the nearest neighbours are listed, so longer bonds may be left out. HSE06 often makes so wide a gap too narrow, by a few tenths of an eV or, in the widest, by over 2 eV, so levels may lie further from one edge or both than is given, and one just inside the true gap may be missed. The edges' error also passes into the formation energies of charged states, and of those with a shallow or localised carrier.", "The remaining notes are on the crystal's structure and ground state.", "Learned potentials relaxed some other structures of this formula and put them higher, and DFT didn't calculate them, so one may still be lower."], "on_the_method": {"known_error": "Twenty donors' levels were 0.15 eV from measured ones on average, but the seven deeper than 0.1 eV were 0.4 off and the worst 1.4; formation energies were 0.5 eV off for Schottky and Frenkel pairs, nearly all in halides, and a like calculation of neutral oxygen vacancies was 0.8 eV off."}}, "run_times": {"this_property": ["Our DFT code, r²SCAN single point (16 atoms, 60 k-points): 7 s on 4 vCPUs (AMD EPYC).", "Our DFT code, HSE06 single point with band energies (16 atoms, 48 k-points, bands at 1 k-point): 63 s on 16 vCPUs (AMD EPYC).", "Our DFT code, r²SCAN single point with band energies (16 atoms, 120 k-points, bands at 4 k-points): 7 s on 16 vCPUs (AMD EPYC).", "Our DFT code, r²SCAN DFPT Γ-point phonons, permittivity and Born charges with their ground state (16 atoms, 60 k-points, further k-points of its own for the field's response): 37 s on 16 vCPUs (AMD EPYC).", "pydefect, finite-size charge corrections, 18 runs: 2 to 3 s each on 4 vCPUs (AMD EPYC), summing to 49 s.", "Its runs, timed or not, include those on the perfect crystal, and any on an element, but not those behind its hull of competing phases."]}}